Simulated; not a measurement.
{"formula": "Ta5Si3", "space_group": "I4/mcm", "property": "relaxed structure and ground state", "method": {"name": "revPBE+D3", "program": "dft", "in_general": "The crystal is relaxed with density functional theory in a plane-wave PAW code, using revPBE+D3, with spin. That is revPBE, a GGA functional, with the D3(BJ) correction for dispersion forces. DFT starts from a learned potential's guess (PET-MAD or PET-OMat) where that lies near the starting structure, and from the starting structure too where the guess goes far. A few collinear magnetic orders are tried wherever a moment survives, and the relaxation keeps the starting symmetry unless such an order lowers it. All this is at 0 K, for perfectly ordered crystals, without zero-point energy, spin–orbit coupling or a Hubbard U."}, "structure": {"cell": {"a": 6.467, "c": 11.749}, "sites": [["Ta", "4c", 0, 0, 0], ["Ta", "16l", 0.1645, 0.6645, 0.1506], ["Si", "4a", 0, 0, 0.25], ["Si", "8h", 0.3698, 0.8698, 0]], "relaxed_in": "revPBE+D3", "starting_structure": "a measured one from the Crystallography Open Database", "before_relaxation": {"space_group": "I4/mcm", "cell": {"a": 6.517, "c": 11.873}, "sites": [["Ta", "4c", 0, 0, 0], ["Ta", "16l", 0.166, 0.666, 0.15], ["Si", "4a", 0, 0, 0.25], ["Si", "8h", 0.375, 0.875, 0]]}}, "values": {"volume_Å3_per_atom": 15.36, "density_g_per_cm3": 13.37, "formation_energy_eV_per_atom": -0.758, "band_gap_eV": 0.0, "magnetic_order": "none"}, "measured": ["Measured at an unlisted temperature: a = 6.517 Å and c = 11.873 Å (Planseeberichte für Pulvermetallurgie 9, 54, 1961; COD 1528331). The relaxed volume is 2.6% smaller. In the measured cell, the relaxed fractional coordinates put every atom within 0.05 Å of its measured place. One Si atom's nearest Si in the measured crystal lies at 2.30 Å, and in the relaxed one those two lie 2.38 Å apart. Either the calculation or the measurement may be at fault, since published coordinates are often much less sure than the cell."], "notes_on_the_results": {"notes": ["Relaxed Ta₅Si₃: space group I4/mcm, 16 atoms in the primitive cell, 15.36 Å³ per atom, 13.37 g/cm³", "Neighbours: Ta1 has 6 Si (4 at 2.54 and 2 at 2.94 Å) and 8 Ta at 3.00 Å. Ta2 has 5 Si (1 at 2.58, 2 at 2.61 and 2 at 2.68 Å) and 10 Ta at 2.81 to 3.42 Å. Si1 has 10 Ta (8 at 2.68 and 2 at 2.94 Å). Si2 has 1 Si at 2.38 Å and 8 Ta (2 at 2.54, 2 at 2.58 and 4 at 2.61 Å).", "Formation energy: −0.758 eV per atom, from bcc Ta (space group Im-3m) and Si (space group Fd-3m).", "Magnetism: no moments. No lower state came from starting with parallel spins.", "Band gap (revPBE+D3): none, so it is a metal. The density of states at the Fermi level, averaged over about 0.1 eV, is 0.35 per eV per atom."]}, "run_times": {"this_calculation": ["revPBE+D3 single point, 5 runs (16 atoms): from 14 s (147 k-points, spin-polarised, light settings) to 35 s (432 k-points) on 4 vCPUs (Intel Xeon), summing to 1.8 min.", "revPBE+D3 relaxation (16 atoms, 144 k-points, 6 steps): 27 s on 4 vCPUs (Intel Xeon).", "revPBE+D3 relaxation (16 atoms, 432 k-points, 3 steps): 6 s on 16 vCPUs (AMD EPYC).", "revPBE+D3 single point with band energies (16 atoms, 200 k-points, bands at 90 k-points): 7 s on 16 vCPUs (AMD EPYC).", "s-dftd3, D3 dispersion energies at several volumes (16 atoms): 1 s on 4 vCPUs (Intel Xeon).", "Together these used 12 vCPU-minutes."]}}